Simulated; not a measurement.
{"formula": "Tl6Mn3Br14", "space_group": "P1", "property": "magnetic ground state among collinear orders", "method": {"name": "r²SCAN+U+rVV10 (U = 1.7 eV on Mn)", "program": "dft", "known_error": "On oxides and halides with a U in our tests, it told rightly whether a magnet has a net moment or is an antiferromagnet in 158 of 184, missed measured ordered moments by 0.3 μB on average, and gave an order to 10 of 11 that really have none. Its competing phases and elements may have used any of our builds. Put on one zero, their energies agreed within 0.13 meV per atom in nine of ten, but about one magnetic run in fifty ended in another state."}, "notes": ["The moments are spins alone, and a site's is that within a sphere whose radius is about 0.4 of its atom's shortest bond.", "A label such as Mn2 counts that element's sites, in the structure's order.", "The values with spin–orbit coupling rest on a further run, with no atom moved and the spins started along c. All the others leave it out.", "In our tests on five chlorides and bromides, the gap in r²SCAN with a U was up to 1.5 eV too narrow."], "caution": "Some of these results are doubtful; see the notes after them.", "structure": {"cell": {"a": 6.688, "b": 11.401, "c": 19.169, "alpha": 90.98, "beta": 90.06, "gamma": 90.11}, "sites": [["Tl", "1a", 0, 0, 0], ["Tl", "1a", 0.0042, 0.7264, 0.2808], ["Tl", "1a", 0.0143, 0.3095, 0.2723], ["Tl", "1a", 0.0267, 0.5156, 0.5155], ["Tl", "1a", 0.4638, 0.733, 0.115], ["Tl", "1a", 0.4723, 0.2876, 0.0838], ["Tl", "1a", 0.4799, 0.5526, 0.8807], ["Tl", "1a", 0.4924, 0.2253, 0.6083], ["Tl", "1a", 0.4991, 0.8092, 0.5897], ["Tl", "1a", 0.5192, 0.0219, 0.3613], ["Tl", "1a", 0.9806, 0.8181, 0.7664], ["Tl", "1a", 0.99, 0.2628, 0.7993], ["Mn", "1a", 0.0552, 0.5261, 0.0309], ["Mn", "1a", 0.0906, 0.0198, 0.4973], ["Mn", "1a", 0.5719, 0.0245, 0.8493], ["Mn", "1a", 0.5918, 0.5157, 0.3807], ["Mn", "1a", 0.7276, 0.5233, 0.7046], ["Mn", "1a", 0.736, 0.0232, 0.18], ["Br", "1a", 0.1628, 0.0151, 0.6236], ["Br", "1a", 0.1776, 0.511, 0.1559], ["Br", "1a", 0.1805, 0.3557, 0.9585], ["Br", "1a", 0.1963, 0.7126, 0.9808], ["Br", "1a", 0.1979, 0.0225, 0.8469], ["Br", "1a", 0.2159, 0.5184, 0.3799], ["Br", "1a", 0.2553, 0.8489, 0.4371], ["Br", "1a", 0.2686, 0.1867, 0.4365], ["Br", "1a", 0.4157, 0.5114, 0.5581], ["Br", "1a", 0.4783, 0.0032, 0.0794], ["Br", "1a", 0.4791, 0.8512, 0.2627], ["Br", "1a", 0.4895, 0.6951, 0.7333], ["Br", "1a", 0.4914, 0.1862, 0.2565], ["Br", "1a", 0.4966, 0.3588, 0.7499], ["Br", "1a", 0.6743, 0.5157, 0.2546], ["Br", "1a", 0.682, 0.5297, 0.0342], ["Br", "1a", 0.6855, 0.0348, 0.7233], ["Br", "1a", 0.6898, 0.1957, 0.9224], ["Br", "1a", 0.7041, 0.8388, 0.9013], ["Br", "1a", 0.7137, 0.0249, 0.4927], ["Br", "1a", 0.7683, 0.6868, 0.4385], ["Br", "1a", 0.7826, 0.3514, 0.4405], ["Br", "1a", 0.9269, 0.0204, 0.3063], ["Br", "1a", 0.9303, 0.8379, 0.137], ["Br", "1a", 0.9331, 0.3622, 0.6261], ["Br", "1a", 0.9397, 0.1937, 0.1274], ["Br", "1a", 0.9488, 0.6802, 0.6175], ["Br", "1a", 0.9597, 0.5454, 0.8098]], "relaxed_in": "r²SCAN+U+rVV10 (U = 1.7 eV on Mn)", "starting_structure": "a calculated one from the Alexandria database"}, "values": {"magnetic_order": "ferrimagnetic", "kind_of_order_is_decided_in_this_method": false, "net_moment_μB_per_formula_unit": 5.0, "magnetisation_T": 0.08, "site_moments_μB": {"Mn2": -4.38, "Mn1": -4.41, "Mn4": 4.39, "Mn3": 4.41, "Mn6": 4.5, "Mn5": 4.47}, "with_spin_orbit": {"sizes_of_spin_moments_μB": {"Mn": {"from": 4.38, "to": 4.5}}, "net_spin_moment_μB_per_formula_unit": 5.0}, "without_it_on_the_same_k_points": {"sizes_of_spin_moments_μB": {"Mn": {"from": 4.38, "to": 4.5}}, "net_spin_moment_μB_per_formula_unit": 5.0}}, "ground_state": {"method": "r²SCAN+U+rVV10", "program": "dft", "energy_above_hull_meV_per_atom": 64}, "notes_on_the_results": {"notes": ["By their coarse meshes of k-points, the list's energies can be several meV off.", "The runs in the list of orders had another structure, spin state or filling of the orbitals than the ground state, so their energies don't measure the coupling of its spins.", "The crystal's relaxation began in space group P3 with 23 atoms in the primitive cell, and didn't keep that symmetry.", "The magnetic order is undecided, since the lowest states are too close to rank with confidence. One of them has opposed spins and no net moment, and the values are for another. Spins are parallel out to 6.45 Å, and opposed in all of the Mn2–Mn6 pairs at 6.53 Å and in all of the Mn1–Mn5 pairs at 6.62 Å.", "This is the lowest state found from 26 collinear starts. The list's distances and energies, per Mn, are from rougher runs with fewer k-points, on one structure from earlier in the search, far from the final one. With the two compared states relaxed and with the full k-points, this state lies 0.5 meV per Mn below parallel spins. The list leaves out further states, from +22 up.", "This order ends lower than in the list, after a relaxation that strains the crystal by up to 1.7% and shifts atoms by up to 0.76 Å.", "Parallel spins gain 66 meV per Mn on leaving the crystal's symmetry, under which the electrons share a degenerate level's orbitals equally. That comes from filling some of those orbitals rather than others, together with the distortion, and mostly from the filling if the atoms hardly move. The comparison of the orders allows for it.", "The electrons with a U may settle in several states, and this is the lowest that a search found in this cell.", "The ground state's band edges weren't searched for again with spin–orbit coupling, so its gap with that may be too wide."]}}